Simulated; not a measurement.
{"formula": "Cs2AgYCl6", "space_group": "Fm-3m", "property": "band gap under pressure", "method": {"name": "r²SCAN+rVV10, from cells of slightly less and more volume with the shape and atoms relaxed, at 0 K", "program": "dft", "known_error": "In our tests of r²SCAN on nine mostly stiff crystals without moments, the gap's dE/d ln V was on average 1.0 eV from the measured one and its dE/dP 7 meV per GPa, though a soft crystal's error per GPa can be many times that."}, "notes": ["The remaining notes are on the crystal's structure and ground state.", "r²SCAN+rVV10 puts Cu's and Ag's filled d levels too high, so such a compound's gap is typically 1 to 2 eV too narrow, and can close."], "structure": {"cell": {"a": 10.626}, "sites": [["Cs", "8c", 0.25, 0.25, 0.25], ["Ag", "4a", 0, 0, 0], ["Y", "4b", 0.5, 0.5, 0.5], ["Cl", "24e", 0.2537, 0, 0]], "relaxed_in": "r²SCAN+rVV10", "starting_structure": "a calculated one from the Materials Project"}, "values": {"gap_slope_with_pressure_meV_per_GPa": null, "gap_slope_with_log_volume_eV": null, "least_direct_gap_slope_with_log_volume_eV": 2.64, "hydrostatic_bulk_modulus_GPa": 31.6}, "ground_state": {"method": "r²SCAN+rVV10", "program": "dft", "energy_above_hull_meV_per_atom": 0, "band_gap_eV": 4.45, "magnetic_order": "none"}, "notes_on_the_results": {"notes": ["With 2% less and more volume (steps of 0.02 in ln V), and the shape and atoms relaxed, the pressure changes by +0.67 and −0.60 GPa, which is a bulk modulus of 31.6 GPa.", "The r²SCAN+rVV10 gap changes by +8 meV when squeezed and by −44 meV when stretched. Those make no single slope, as the bottom of the conduction bands moves to another k-point when squeezed. The squeezed side alone gives a dE/d ln V of −0.42 eV and the stretched side −2.22, and neither counts as a result.", "The least direct gap changes by −52 meV when squeezed and by +53 meV when stretched, so its dE/d ln V is 2.64 eV and its dE/dP is −83.6 meV per GPa."]}, "run_times": {"this_property": ["r²SCAN+rVV10 relaxation in a fixed cell, 3 runs (10 atoms, 5×5×5 k-mesh): from 5 s (1 step) to 8 s (3 steps) on 16 vCPUs (Intel Xeon), summing to 20 s.", "r²SCAN+rVV10 single point with band energies, 3 runs (10 atoms, 3×3×3 k-mesh, bands at 9 k-points): 9 to 11 s each on 4 vCPUs (Intel Xeon), summing to 31 s.", "Together these used 7.4 vCPU-minutes."]}}